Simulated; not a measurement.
{"material": "amorphous SiO₂/largely crystalline HfO₂ with an oxide layer of 50% Pr and 50% Ti, at 3.6×10¹⁴ cations/cm²", "family": "thinner and thicker dipole layers between amorphous silica and largely crystalline hafnia", "design": {"dopant": "Pr", "codopant": "Ti", "share": 50, "cations": 4}, "added_cations_1e14_per_cm2": {"Pr": 1.81, "Ti": 1.81}, "method": "Learned potentials made this structure. NEP89 quenched the two films, and PET-MAD relaxed them, and then, with every mass set to 25 u, melted the middle of the stack at 5000 K, held it at 3200 K for 4.5 ps, cooled it to 1400 K in 9 ps and then to 100 K, and relaxed it. r²SCAN in our DFT code at 500 eV (PAW, Γ point, dipole correction) then relaxed it for up to 12 steps, towards 0.12 eV/Å. Atoms tagged 0 stayed where the potentials put them, and those tagged 2 moved as one body. The undoped stacks' and crystalline oxides' values were calculated beforehand in our DFT code, with the same PAW files. A threshold shift is the vacuum step of a blank, which is the same stack with a layer of HfO₂, less this stack's. The learned potential is poor for open 4f shells, so it melted La in place of Pr, and only the DFT relaxation tells the two apart. There Pr is trivalent, with its 4f electrons held in the core, so their levels are left out of the gap. The blank's layer has as many cations as this one. What HSE06 adds to the blank is taken from a blank with eight. No cell was tested for whether bonds still join the silica to the hafnia.", "check_against_measurements": "At this dose the method failed its check. With La, Al and Y, mean shifts from the blank were 0.165 V off, where predicting no shift gives 0.166, though the three came out in the measured order. From the stack with no layer, which wasn't the check's zero, they were 0.05 V off. The measured values were interpolated or scaled from other doses, and the other elements and quantities are unchecked at this one. No measured shift was compared for Pr. Measured with Ti alone, in other stacks: about +0.25 V for 1 nm of its oxide (Maeng et al., Applied Physics Letters 96, 082905, 2010).", "limits": "There is no silicon channel, gate metal or fixed charge, and the layer was put at the interface by hand. The potentials have no explicit long-range electrostatics. PET-MAD's energies favour large dipoles more than r²SCAN's do, so it probably exaggerates differences between layers. The slab's free faces can set its gap. The melt's height is fixed by an assumed volume for each oxide, which the added thickness mostly repeats.", "note": "This is one small glass. Its step scatters from glass to glass by 0.6 to 1.2 V, depending on the layer, so only the mean of many is a prediction. A state's shares are as our DFT code divides it among the atoms, and another division would give other shares.", "caution": "Some of these results are doubtful; see the notes after them.", "zero_of_the_shifts": "The blank only adds HfO₂ to HfO₂, which should shift nothing, yet its vacuum step lies 0.21 ± 0.05 V from that of the stack with no layer, for an unknown cause. So the zero of these shifts is unsure by about that much, and those from the blank were mostly more negative than the measured ones.", "threshold_shift_of_all_cells_V": {"mean": -0.266, "standard_error": 0.067, "cells": 128, "mean_from_the_stack_with_no_layer": -0.053}, "r2SCAN": {"vacuum_step_hafnia_less_silica_eV": -2.007, "slab_gap_eV": 3.335, "highest_filled_state_shares": {"O": 0.95, "Si": 0.03, "Hf": 0.0, "Ti": 0.0, "Pr": 0.01}, "lowest_empty_state_shares": {"O": 0.22, "Si": 0.0, "Hf": 0.06, "Ti": 0.71, "Pr": 0.01}, "threshold_shift_V": 0.594, "largest_force_left_eV_per_angstrom": 0.333, "dopants": {"Pr": {"effective_coordination_number": 4.39, "oxygen_bond_angstrom": 2.377, "share_of_its_oxygens_on_Si": 0.44, "share_of_its_oxygens_on_Hf": 0.56}, "Ti": {"effective_coordination_number": 4.52, "oxygen_bond_angstrom": 1.913, "share_of_its_oxygens_on_Si": 0.09, "share_of_its_oxygens_on_Hf": 0.82}}, "Si_O_Si_bridges": 43, "oxygens_on_one_Si": 10, "O_O_bonds": 0}, "structure_from_the_learned_potentials": {"cell_angstrom": [10.5, 10.5, 28.0], "elements": "O O O O O Si Si Si Si O Si Si O O O O O O O O Si Si O O Si Si O O O O Si O O Si Si O O Si O O Si Si Si Si O Si O O O O O O Si Si O O O Si O O O O O Si O O O O O Si O O Hf O Hf Hf Hf Hf O O O O O O O O O O O Hf O O O O O O O O O O O O O O Hf Hf Hf O O O O O Hf Hf Hf O O O O O Hf Hf Hf Hf Hf Hf O Hf O Hf Hf O O O O O Hf Hf O O Hf O O O Ti Pr Pr O O Ti O O O O O", "tags": "01101001111001001110010101100011110000111111101110000111000000000011100122111121112121122122212112121221121221212121121212212222112211112122211211111111111", "positions_angstrom": [[1.5, 6.109, 8.712], [1.088, 3.759, 14.714], [1.817, 1.356, 9.791], [9.453, 1.032, 5.385], [10.127, 8.059, 12.723], [4.208, 8.184, 6.39], [9.647, 2.476, 6.18], [10.052, 8.739, 11.299], [2.112, 7.464, 14.775], [3.913, 9.337, 10.715], [8.456, 4.457, 9.495], [3.072, 6.487, 8.578], [7.533, 4.379, 8.081], [0.302, 2.021, 11.816], [8.498, 3.562, 5.766], [2.8, 2.696, 7.704], [3.927, 1.17, 11.638], [1.206, 4.386, 12.164], [6.032, 7.943, 11.494], [9.347, 2.106, 7.743], [7.524, 4.675, 6.495], [10.361, 3.614, 11.644], [7.769, 8.031, 7.824], [7.297, 2.156, 12.601], [6.704, 9.218, 7.853], [0.025, 6.745, 9.032], [8.491, 9.035, 10.904], [3.265, 4.152, 5.62], [8.193, 6.123, 6.11], [9.105, 8.671, 5.584], [1.992, 4.57, 13.631], [7.561, 9.378, 13.292], [9.525, 0.747, 9.814], [7.077, 9.22, 11.739], [9.963, 10.041, 5.896], [0.976, 9.902, 5.377], [5.645, 8.907, 6.668], [2.952, 1.328, 8.568], [6.255, 0.011, 11.067], [3.594, 4.02, 13.591], [7.486, 3.676, 12.19], [4.903, 8.091, 10.304], [0.437, 0.979, 10.562], [5.092, 4.416, 14.127], [9.221, 5.898, 9.504], [2.338, 2.895, 6.147], [0.605, 10.07, 11.405], [3.943, 6.817, 9.967], [7.318, 4.136, 10.615], [3.351, 7.867, 7.743], [0.69, 3.065, 6.015], [9.98, 10.101, 7.518], [4.397, 5.188, 6.258], [4.713, 0.286, 10.545], [5.791, 8.786, 9.127], [6.651, 5.192, 16.963], [5.934, 4.643, 6.055], [2.359, 10.478, 5.992], [3.961, 5.355, 7.826], [3.424, 9.337, 5.57], [2.252, 0.192, 7.624], [2.692, 1.472, 5.397], [4.458, 0.77, 8.832], [8.807, 7.499, 6.717], [10.143, 7.243, 7.58], [4.354, 6.725, 5.643], [0.252, 7.9, 10.117], [9.069, 4.096, 12.492], [9.819, 3.619, 10.068], [9.003, 0.622, 8.3], [7.481, 0.161, 7.87], [8.507, 3.593, 15.06], [3.908, 5.036, 22.194], [5.058, 3.285, 22.619], [7.766, 8.53, 18.386], [5.594, 3.261, 17.206], [0.016, 6.928, 17.233], [10.443, 10.368, 16.768], [10.308, 3.295, 22.623], [9.709, 10.235, 14.89], [1.071, 8.69, 17.219], [1.849, 3.212, 18.89], [2.616, 3.293, 22.57], [8.966, 8.361, 16.618], [5.378, 5.036, 20.805], [9.526, 1.743, 16.678], [1.041, 5.106, 17.086], [5.377, 8.538, 20.803], [10.304, 10.294, 22.618], [9.153, 8.314, 14.426], [7.862, 10.292, 22.569], [7.904, 8.542, 20.611], [5.379, 1.539, 20.8], [5.324, 5.807, 14.95], [2.613, 10.29, 22.566], [0.486, 7.373, 15.173], [3.829, 9.929, 17.896], [2.657, 1.545, 20.611], [3.858, 6.872, 18.518], [2.655, 8.543, 20.606], [4.101, 4.63, 17.323], [5.055, 10.288, 22.616], [5.052, 6.786, 22.618], [4.428, 1.78, 17.734], [5.005, 6.718, 16.876], [1.243, 10.294, 21.093], [2.573, 1.348, 18.357], [7.906, 5.04, 20.614], [10.304, 6.791, 22.619], [6.094, 8.467, 17.054], [7.861, 6.795, 22.569], [8.039, 6.635, 14.437], [6.496, 3.289, 21.093], [8.285, 1.668, 18.45], [1.246, 3.295, 21.095], [6.677, 10.285, 18.89], [6.674, 6.79, 18.971], [7.908, 1.544, 20.612], [9.176, 10.319, 18.374], [7.865, 3.292, 22.57], [2.522, 5.094, 18.462], [3.905, 8.538, 22.192], [9.156, 8.541, 22.197], [8.054, 5.195, 18.525], [6.492, 6.788, 21.094], [9.159, 5.041, 22.198], [2.611, 6.793, 22.562], [3.911, 1.538, 22.194], [1.355, 6.789, 18.954], [10.181, 3.658, 16.274], [6.494, 10.29, 21.093], [0.127, 8.543, 20.807], [6.726, 3.369, 18.933], [9.261, 3.521, 18.346], [3.172, 7.337, 16.045], [1.51, 10.292, 19.071], [9.159, 1.544, 22.198], [2.598, 8.516, 18.503], [0.129, 1.547, 20.807], [2.656, 5.038, 20.609], [1.241, 6.792, 21.09], [9.175, 6.895, 18.739], [6.907, 1.579, 16.997], [0.127, 5.042, 20.805], [7.54, 5.164, 15.215], [2.472, 0.306, 13.098], [7.533, 1.178, 14.609], [9.081, 5.445, 16.562], [5.68, 3.267, 15.15], [5.483, 10.475, 17.189], [1.579, 1.067, 16.677], [2.262, 6.146, 13.837], [6.398, 4.565, 13.082], [5.486, 0.129, 15.464], [2.402, 8.862, 13.987]]}, "structure_after_r2SCAN": {"cell_angstrom": [10.5, 10.5, 28.0], "elements": "O O O O O Si Si Si Si O Si Si O O O O O O O O Si Si O O Si Si O O O O Si O O Si Si O O Si O O Si Si Si Si O Si O O O O O O Si Si O O O Si O O O O O Si O O O O O Si O O Hf O Hf Hf Hf Hf O O O O O O O O O O O Hf O O O O O O O O O O O O O O Hf Hf Hf O O O O O Hf Hf Hf O O O O O Hf Hf Hf Hf Hf Hf O Hf O Hf Hf O O O O O Hf Hf O O Hf O O O Ti Pr Pr O O Ti O O O O O", "tags": "01101001111001001110010101100011110000111111101110000111000000000011100122111121112121122122212112121221121221212121121212212222112211112122211211111111111", "positions_angstrom": [[1.5, 6.109, 8.712], [0.825, 3.956, 14.385], [1.844, 1.379, 9.806], [9.453, 1.032, 5.385], [9.985, 8.029, 12.544], [4.208, 8.184, 6.39], [9.647, 2.476, 6.18], [10.038, 8.826, 11.175], [1.869, 7.593, 14.609], [3.9, 9.369, 10.668], [8.39, 4.589, 9.462], [3.072, 6.487, 8.578], [7.533, 4.379, 8.081], [0.233, 2.156, 11.742], [8.498, 3.562, 5.766], [2.8, 2.696, 7.704], [4.022, 1.2, 11.707], [1.004, 4.628, 11.865], [6.009, 7.977, 11.446], [9.347, 2.106, 7.743], [7.524, 4.675, 6.495], [10.221, 3.69, 11.498], [7.769, 8.031, 7.824], [7.151, 2.279, 12.318], [6.704, 9.218, 7.853], [0.048, 6.785, 9.029], [8.462, 9.072, 10.743], [3.265, 4.152, 5.62], [8.193, 6.123, 6.11], [9.105, 8.671, 5.584], [1.758, 4.773, 13.318], [7.453, 9.518, 13.107], [9.558, 0.789, 9.796], [7.043, 9.267, 11.538], [9.963, 10.041, 5.896], [0.976, 9.902, 5.377], [5.645, 8.907, 6.668], [2.952, 1.328, 8.568], [6.254, 0.056, 10.902], [3.325, 4.169, 13.212], [7.366, 3.816, 12.036], [4.86, 8.118, 10.269], [0.463, 1.013, 10.593], [4.794, 4.506, 13.824], [9.221, 5.987, 9.534], [2.338, 2.895, 6.147], [0.522, 10.125, 11.427], [3.921, 6.819, 9.971], [7.188, 4.417, 10.541], [3.351, 7.867, 7.743], [0.69, 3.065, 6.015], [9.98, 10.101, 7.518], [4.397, 5.188, 6.258], [4.671, 0.326, 10.533], [5.781, 8.744, 9.092], [6.367, 5.228, 16.579], [5.934, 4.643, 6.055], [2.359, 10.478, 5.992], [3.961, 5.355, 7.826], [3.424, 9.337, 5.57], [2.252, 0.192, 7.624], [2.692, 1.472, 5.397], [4.458, 0.77, 8.832], [8.807, 7.499, 6.717], [10.143, 7.243, 7.58], [4.354, 6.725, 5.643], [0.3, 8.002, 10.026], [8.945, 4.194, 12.381], [9.645, 3.636, 9.963], [9.003, 0.622, 8.3], [7.481, 0.161, 7.87], [8.134, 3.657, 14.8], [3.534, 5.163, 21.758], [4.684, 3.412, 22.183], [7.467, 8.658, 17.976], [5.297, 3.325, 16.782], [-0.322, 7.028, 16.902], [10.253, 10.549, 16.471], [9.934, 3.422, 22.187], [9.454, 10.337, 14.672], [0.724, 8.802, 16.862], [1.521, 3.328, 18.452], [2.242, 3.42, 22.134], [8.61, 8.386, 16.283], [5.004, 5.164, 20.369], [9.331, 1.89, 16.369], [0.709, 5.214, 16.74], [5.003, 8.665, 20.366], [9.93, 10.421, 22.182], [8.945, 8.414, 14.146], [7.488, 10.419, 22.132], [7.53, 8.669, 20.175], [5.005, 1.667, 20.364], [5.023, 5.868, 14.695], [2.239, 10.417, 22.129], [0.233, 7.417, 14.915], [3.522, 10.056, 17.554], [2.283, 1.672, 20.174], [3.58, 6.962, 18.296], [2.281, 8.671, 20.17], [3.851, 4.73, 17.031], [4.681, 10.416, 22.179], [4.678, 6.914, 22.182], [4.161, 1.876, 17.413], [4.794, 6.766, 16.71], [0.869, 10.422, 20.656], [2.289, 1.496, 17.961], [7.532, 5.168, 20.177], [9.93, 6.918, 22.183], [5.765, 8.646, 16.647], [7.487, 6.922, 22.132], [7.738, 6.788, 14.088], [6.122, 3.416, 20.657], [7.964, 1.787, 18.044], [0.872, 3.422, 20.658], [6.317, 10.416, 18.473], [6.277, 6.897, 18.468], [7.534, 1.671, 20.176], [8.826, 10.43, 17.974], [7.491, 3.419, 22.134], [2.212, 5.221, 18.054], [3.532, 8.665, 21.755], [8.782, 8.668, 21.76], [7.753, 5.284, 18.117], [6.118, 6.915, 20.658], [8.785, 5.168, 21.761], [2.238, 6.92, 22.125], [3.537, 1.665, 21.758], [1.035, 6.918, 18.552], [9.888, 3.81, 15.89], [6.12, 10.417, 20.657], [-0.247, 8.671, 20.37], [6.417, 3.443, 18.512], [8.943, 3.645, 17.988], [2.813, 7.402, 15.997], [1.137, 10.467, 18.592], [8.786, 1.671, 21.761], [2.303, 8.58, 18.055], [-0.245, 1.674, 20.37], [2.283, 5.166, 20.172], [0.867, 6.92, 20.654], [8.818, 6.994, 18.422], [6.614, 1.626, 16.55], [-0.247, 5.17, 20.368], [7.236, 5.315, 14.82], [3.041, 0.579, 13.716], [7.384, 1.244, 14.262], [8.787, 5.572, 16.187], [5.177, 3.22, 14.764], [5.144, 10.54, 16.818], [1.46, 1.174, 16.167], [2.107, 6.315, 13.639], [6.244, 4.662, 12.959], [4.933, 0.292, 15.036], [2.24, 9.023, 14.001]]}, "notes_on_the_results": {"known_limit": "Where our DFT code holds a lanthanide's 4f shell in the core, it uses pslibrary's PAW files with an added f projector. That projector was set by agreement with VASP, so a repeat in VASP isn't wholly independent. "}, "run_times": ["melt and quench of 2 cells with the learned potential PET-MAD, 64 runs (155 atoms): 2,982 to 7,378 s each on 4 vCPUs (AMD EPYC, Intel Xeon).", "r²SCAN relaxation in our DFT code, 128 runs (155 atoms): 131 to 1,157 s each on 16 vCPUs (AMD EPYC, Intel Xeon).", "HSE06 single point in our DFT code, 4 runs (155 atoms): 582 to 663 s each on 16 vCPUs (AMD EPYC)."]}